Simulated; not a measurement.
{"formula": "La3Pt", "space_group": "Cmcm", "property": "magnetic ground state among collinear orders", "method": {"name": "r²SCAN", "program": "dft", "known_error": "On metals with no moment on V to Ni or in an f shell in our tests, it told rightly whether a magnet has a net moment or is an antiferromagnet in 4 of 7, gave moments to 7 of 18 that have no magnetic order, and made weak magnets' moments several times too large. Its competing phases and elements may have used any of our builds. Put on one zero, their energies agreed within 0.13 meV per atom in nine of ten, but about one magnetic run in fifty ended in another state."}, "notes": ["The moments are spins alone, and a site's is that within a sphere whose radius is about 0.4 of its atom's shortest bond.", "A label such as La1 counts that element's sites, in the structure's order.", "The values with spin–orbit coupling rest on a further run, with no atom moved and the spins started along c. All the others leave it out.", "The polarisation is averaged over about 0.1 eV."], "caution": "Some of these results are doubtful; see the notes after them.", "structure": {"cell": {"a": 3.983, "b": 12.515, "c": 10.394}, "sites": [["La", "4c", 0, 0.0856, 0.25], ["La", "8f", 0, 0.359, 0.0649], ["Pt", "4c", 0, 0.7708, 0.25]], "relaxed_in": "r²SCAN", "starting_structure": "a calculated one from the Alexandria database"}, "values": {"magnetic_order": "ferrimagnetic", "kind_of_order_is_decided_in_this_method": false, "net_moment_μB_per_formula_unit": 0.04, "magnetisation_T": 0.004, "site_moments_μB": {"La1": 0.07, "La2": -0.05}, "spin_polarisation_at_fermi_level_percent": 2, "with_spin_orbit": {"net_spin_moment_μB_per_formula_unit": 0.05}, "without_it_on_the_same_k_points": {"net_spin_moment_μB_per_formula_unit": 0.07}, "list_of_orders": [{"order": "parallel spins", "energy_meV_per_magnetic_atom": 0}, {"order": "no moments", "energy_meV_per_magnetic_atom": 10.4}]}, "ground_state": {"method": "r²SCAN", "program": "dft", "energy_above_hull_meV_per_atom": 41}, "notes_on_the_results": {"notes": ["By their coarse meshes of k-points, the list's energies can be several meV off.", "Another structure of this formula, one built by analogy with a form of La₃Ni, in space group Pnma, lies 32 meV per atom below the crystal.", "The magnetic order is undecided, since a rougher run with opposed spins, which are slight within the atomic spheres, ended near or below parallel spins and wasn't followed up. The values are for the lowest of the other states. Spins are parallel out to 3.85 Å, and opposed in all of the La1–La2 pairs at 3.89 Å and in all at 3.92 Å. DFT often gives a metal weak moments that the real one lacks, so this one's may not be real.", "No state is clearly lower than this one, of those found from nine collinear starts. The list's distances and energies, per La, are from rougher runs with fewer k-points, on the structure relaxed from parallel spins. With the two compared states relaxed and with the full k-points, the best other state whose large spins aren't parallel lies 6.4 meV per La higher. One rougher run, whose opposed spins are slight within the atomic spheres, ended 2.1 meV per La above parallel spins, and isn't counted among the other states. So parallel spins may lead by less or not at all."]}}